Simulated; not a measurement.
{"formula": "ScRh2Zn", "space_group": "P4/mmm", "property": "plasma frequency and Fermi velocity", "method": {"name": "r²SCAN", "program": "The DFT code and BoltzTraP2 26.3.1", "known_error": "In our tests on 28 metals, its plasma frequencies missed the measured ones by 13% in the median and were mostly too high, most of all in the magnets Fe and FeSn, at 1.7 and 2.6 times the measured."}, "notes": ["BoltzTraP2 interpolated the bands from 308 irreducible k-points. The sums over the Fermi surface are at 300 K, without spin–orbit coupling. The plasma frequency is Drude's, unscreened. All electrons are taken to have one mean free path λ, which isn't calculated. Correlations that make electrons heavier are left out."], "values": {"plasma_frequency_eV": 5.04, "rms_fermi_velocity_1e5_m_per_s": 6.34, "resistivity_times_mean_free_path_1e-16_ohm_m2": 12.8, "lowest_plasma_frequency_eV": 4.45, "highest_plasma_frequency_eV": 5.3, "resistivity_times_mean_free_path_along_best_axis_1e-16_ohm_m2": 12.1, "resistivity_times_mean_free_path_along_worst_axis_1e-16_ohm_m2": 14.8}, "structure": {"cell": {"a": 4.276, "c": 3.215}, "sites": [["Sc", "1a", 0, 0, 0], ["Rh", "2e", 0, 0.5, 0.5], ["Zn", "1c", 0.5, 0.5, 0]], "relaxed_in": "r²SCAN", "starting_structure": "a calculated one from the Open Quantum Materials Database"}, "ground_state": {"method": "r²SCAN", "program": "dft", "energy_above_hull_meV_per_atom": 0, "magnetic_order": "none"}, "notes_on_the_results": {"notes": ["The plasma frequency is 5.30 eV in the ab plane and 4.45 along c, with a root mean square of 5.04. On their own k-mesh, these sums have 0.35 states per eV and atom at the Fermi level.", "The resistivity times λ is 12.1 × 10⁻¹⁶ Ω m² in the ab plane and 14.8 along c, with a harmonic mean of 12.8."]}, "run_times": {"this_property": ["r²SCAN single point with band energies, 3 runs (4 atoms, 768 k-points): from 8 s (bands at 135 k-points) to 13 s (bands at 308 k-points) on 4 vCPUs (AMD EPYC), summing to 32 s.", "BoltzTraP2, band interpolation and Boltzmann transport, 2 runs (4 atoms): 7 s (3 bands, 135 irreducible k-points) and 8 s (4 bands, 308 irreducible k-points) on 4 vCPUs (AMD EPYC).", "Together these used 3.1 vCPU-minutes."]}}